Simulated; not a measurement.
{"formula": "PTeS3", "space_group": "P2_1/c", "property": "refractive index and optical absorption", "method": {"name": "r²SCAN+rVV10 by independent particles, moved to HSE06's gap, without excitons, local fields, phonons or spin–orbit coupling", "program": "dft", "known_error": "In our tests on 54 crystals with direct gaps over 1.2 eV, it missed the refractive index measured below the gap by 3% on average, while Abbe numbers were about a quarter too high, and absorption near the edge was often only half the measured."}, "notes": ["Local fields would lower the index and the absorption most for light polarised perpendicular to its layers. In our tests on four layered semiconductors, that index less the one within the layers was 0.2 to 0.6 too high, so a large birefringence may be half the real one, and a small one many times too small or of the wrong sign. If p, d or f levels of Te form a band edge, spin–orbit coupling mixes them, which can brighten a weak or forbidden transition, though not one that parity forbids.", "The onsets share the error of HSE06's gap. In our tests on 150 semiconductors to which it gave 1 to 4 eV, HSE06 missed the measured gap by 0.3 eV on average, and was up to about 1 eV too narrow in ionic ones.", "Coordinates of k are in the reciprocal axes of the conventional cell.", "The remaining notes are on the crystal's structure and ground state.", "Without spin–orbit coupling, a narrow gap in r²SCAN+rVV10 of a compound of Sb, Te, Hg or Tl can be too wide as well as too narrow."], "caution": "Some of these results are doubtful; see the notes after them.", "structure": {"cell": {"a": 6.258, "b": 9.948, "c": 10.019, "beta": 121.78}, "sites": [["P", "4e", 0.0583, 0.0852, 0.4537], ["Te", "4e", 0.2136, 0.1394, 0.178], ["S", "4e", 0.0749, 0.512, 0.2726], ["S", "4e", 0.1466, 0.7513, 0.053], ["S", "4e", 0.4213, 0.1214, 0.5919]], "relaxed_in": "r²SCAN+rVV10", "starting_structure": "a calculated one from the Alexandria database"}, "values": {"refractive_index_at_long_wavelengths": 2.66, "electronic_permittivity": 7.08, "refractive_index_at_589_nm": 3.1, "refractive_index_at_589_nm_by_polarisation": {"perpendicular to the bc plane": 2.99, "along b": 3.02, "along c": 3.29}, "birefringence_at_long_wavelengths": 0.069, "birefringence_at_589_nm": 0.298, "abbe_number": null, "onset_of_direct_absorption_at_1_per_μm_eV": 1.95, "onset_above_band_gap_eV": 0.18, "onset_of_direct_absorption_at_10_per_μm_eV": 2.7, "direct_absorption_at_589_nm_per_μm": 6.2, "efficiency_of_an_ideal_solar_cell_0.5_μm_thick_by_direct_absorption_percent": 21.6}, "ground_state": {"method": "r²SCAN+rVV10", "program": "dft", "energy_above_hull_meV_per_atom": 65, "magnetic_order": "none"}, "notes_on_the_results": {"notes": ["Every transition is moved up by 0.57 eV, which makes the least direct gap 1.87 eV, as in HSE06. The band gap in HSE06 is 1.77 eV, and without phonons nothing is absorbed between the two.", "The transition across r²SCAN+rVV10's least direct gap, at the zone-boundary point k = (0.5, 0, 0), is forbidden or nearly so: its Kane energy 2|p|²/m is under 0.01 eV. The first transition at that point whose mean Kane energy is 1 eV or more lies 1.46 eV higher.", "The polarisations' onsets lie close together: their spread, from where one reaches 1 per μm to where all do, is 0.08 eV.", "Up to 9 eV, the mean ε₂, smoothed by 0.1 eV, has a peak of 8.8 at 4.1 eV.", "Light of 589 nm lies above the direct gap, so the index there is the real part of a complex one, which we haven't tested and which can change fast with the wavelength. The mean index rises by 0.0899 from 656 to 486 nm, for an Abbe number of 23.3, which doesn't count, since the crystal absorbs at or near those wavelengths.", "Sunlight (AM1.5G) offers 20.5 mA/cm² above the band gap of 1.77 eV, of which a film 500 nm thick on a mirror, with no reflection at its front, absorbs 16.0 by direct transitions. With only the radiative loss of a perfect absorber with that gap, a film's efficiency would be 21.6%.", "The remaining notes are on the crystal's structure and ground state.", "The crystal's relaxation moved far from the starting structure."]}, "run_times": {"this_property": ["HSE06 single point with band energies (20 atoms, 45 k-points, bands at 8 k-points): 29 s on 32 vCPUs (AMD EPYC).", "r²SCAN+rVV10 single point with independent-particle optics (20 atoms, 36 k-points, 18-point k-mesh for the optics, 174 bands, k·p interpolation between the k-points): 28 s on 16 vCPUs (AMD EPYC).", "r²SCAN+rVV10 single point with independent-particle optics (20 atoms, 36 k-points, 1 k-point for the optics, 31 empty bands): 20 s on 16 vCPUs (AMD EPYC).", "Together these used 28 vCPU-minutes."]}}